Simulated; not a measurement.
{"formula": "Sr6AgIn5", "space_group": "Cmmm", "property": "orbital make-up of the electronic states", "method": {"name": "r²SCAN, with Löwdin's projections of the states", "program": "our DFT code", "known_error": "In our tests on 61 crystals, our DFT code and VASP agreed within 0.05 eV on a centre and 1 point on a share nine times in ten, but another choice of orbitals often changes a share by 10 to 60% of itself, and typically moves a centre by 0.1 eV, or by 0.3 for an early metal's d and 0.7 for a metal's p."}, "notes": ["Our DFT code projects the states on free atoms' orbitals, made orthogonal by Löwdin's method, and our own script averages over energy, so counts and shares are approximate.", "A shell's centre is the mean energy of the middle 80% of its filled states, over all its element's atoms, and its marks are the means around their 10% and 90% points. Its count includes its share of the bonds, so a formally empty shell has one too.", "Energies are from the Fermi level, and states are counted down to −12 eV, or −17 for In 5s and In 5p. A shell may have gaps between its marks, so its centre is a mean and needn't be a level. Weight in a distant band can pull a mark far out, and the centre too.", "Densities of states are of both spins, and are converged to about 5%, except beside narrow peaks and in dips. Those at the Fermi level are averaged over about 0.1 eV, so beside a steep edge they take in its tail.", "The rest of the states lies in shells that aren't named, such as most elements' outer s, or in no orbital, as between the atoms. Most metals' empty p shells aren't projected on, so their neighbours' counts and shares take in part of that weight.", "The empty d shell of Sr is projected on for the shares, and not for the counts.", "The d shell of Sr is wide enough to take in part of the neighbours' states, so its weight at the Fermi level can be too high.", "These states are calculated without spin–orbit coupling, which would split In 5p."], "values": {"filled_shells": {"Ag 4d": {"electrons_per_atom": 9.9, "centre_eV": -4.64, "lower_mark_eV": -4.8, "upper_mark_eV": -4.5}, "In 5s": {"electrons_per_atom": 1.6, "centre_eV": -5.16, "lower_mark_eV": -6.2, "upper_mark_eV": -2.9}, "In 5p": {"electrons_per_atom": 2.7, "centre_eV": -1.21, "lower_mark_eV": -3.4, "upper_mark_eV": -0.3}}, "states_at_the_fermi_level_per_eV_per_atom": 0.62, "mean_states_per_eV_per_atom_in_ranges_from_the_fermi_level": {"−1.5 to 0 eV": 0.69, "−0.3 to 0 eV": 0.51, "0 to 0.3 eV": 0.55, "0 to 1.5 eV": 0.52}, "shares_at_the_fermi_level_percent": {"In 5p": 49, "Sr 4d": 40, "In 5s": 3, "the rest": 8}, "states_at_the_fermi_level_per_eV_per_atom_of_its_element": {"Sr 4d": 0.49, "Ag 4d": 0.032, "In 5s": 0.048, "In 5p": 0.73}}, "structure": {"cell": {"a": 5.65, "b": 16.979, "c": 8.212}, "sites": [["Sr", "4k", 0, 0, 0.2436], ["Sr", "8n", 0, 0.3375, 0.249], ["Ag", "2b", 0.5, 0, 0], ["In", "2c", 0.5, 0, 0.5], ["In", "4i", 0, 0.1746, 0], ["In", "4j", 0, 0.1688, 0.5]], "relaxed_in": "r²SCAN", "starting_structure": "a calculated one from the Alexandria database"}, "ground_state": {"method": "r²SCAN", "program": "our DFT code", "energy_above_hull_meV_per_atom": 33, "magnetic_order": "none"}, "notes_on_the_results": {"notes": ["Within 1.5 eV of the Fermi level the density of states, per eV and atom and averaged over about 0.1 eV, is highest (0.96) at −1.15 eV. It stays above half of that from −1.53 to −0.43 eV, which reaches beyond those 1.5 eV. Within 1.5 eV of the Fermi level it is lowest (0.41) at −0.30 eV."]}, "run_times": {"this_property": ["Our DFT code, r²SCAN single point with density of states, 2 runs (12 atoms, 245 k-points, 1,152-point k-mesh for the density of states): 46 to 56 s each on 16 vCPUs (AMD EPYC).", "Of these, the runs added for the analysis of the shells (methods run: r²SCAN) used 12 vCPU-minutes.", "Of these, the runs added for the analysis of the Fermi level (methods run: r²SCAN) used 15 vCPU-minutes.", "A calculation may also rest on runs that weren't added for it."]}}